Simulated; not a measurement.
{"formula": "NbICl3", "space_group": "Immm", "property": "relaxed structure and formation energy", "method": {"name": "r²SCAN+rVV10", "program": "dft", "known_error": "On crystals of molecules or chains in our tests, it missed measured formation enthalpies by 0.07 eV per atom and volumes by 3% on average. Its competing phases and elements may have used any of our builds. Put on one zero, their energies agreed within 0.13 meV per atom in nine of ten, but about one magnetic run in fifty ended in another state."}, "notes": ["The values with spin–orbit coupling rest on a further run, with no atom moved. All the others leave it out.", "The hull is built from a list of measured and predicted phases of these elements, in the same method. Most of those were relaxed by a learned potential and then loosely by DFT, which in a few left the potential's cell as it was.", "In our tests the cohesive energies of 22 transition metals missed by 0.4 eV per atom on average, and a compound carries its elements' errors in proportion.", "A label such as Cl1 counts that element's sites, in the structure's order.", "The formation energy is relative to bcc Nb, solid I₂ and Cl₂ molecules.", "The gap of a halide in r²SCAN+rVV10 is typically 25 to 35% too narrow, by our tests."], "structure": {"cell": {"a": 7.073, "b": 8.111, "c": 9.868}, "sites": [["Nb", "4e", 0.2242, 0, 0], ["I", "4i", 0, 0, 0.2279], ["Cl", "4j", 0.5, 0, 0.1666], ["Cl", "8n", 0.2418, 0.2854, 0]], "relaxed_in": "r²SCAN+rVV10", "before_relaxation": {"source": "a calculated one from the Open Quantum Materials Database", "space_group": "C2/m", "cell": {"a": 12.851, "b": 7.14, "c": 8.535, "beta": 130.4}, "sites": [["Nb", "4g", 0, 0.2243, 0], ["I", "4i", 0.2292, 0, 0.1986], ["Cl", "4i", 0.3327, 0, 0.8536], ["Cl", "8j", 0.0222, 0.2419, 0.2938]]}}, "values": {"formation_energy_eV_per_atom": -1.357, "energy_above_hull_meV_per_atom": 14, "cohesive_energy_eV_per_atom": 3.79, "band_gap_eV": 1.22, "gap_is_direct": false, "least_direct_gap_eV": 1.26, "density_g_per_cm3": 3.83, "volume_Å3_per_atom": 28.3, "magnetic_order": "none", "formation_energy_with_spin_orbit_eV_per_atom": -1.354, "band_gap_with_spin_orbit_eV": 1.22, "least_direct_gap_with_spin_orbit_eV": 1.25, "dimensions_of_bonding": 1, "is_polar": false, "nearest_neighbours_Å": {"Nb–Cl": 2.32, "Nb–I": 2.75}, "neighbours": {"Nb": "4 Cl (2 at 2.32 and 2 at 2.55 Å), 2 I at 2.75 Å and 1 Nb at 3.17 Å [NbCl₄I₂ octahedron, uneven bonds, angles 80 to 110°]", "I": "2 Nb at 2.75 Å (70° apart)", "Cl1": "2 Nb at 2.55 Å (100° apart)", "Cl2": "1 Nb at 2.32 Å"}, "lowest_mixture_of_other_formulas": [{"formula": "NbCl4", "space_group": "C2/m", "share_of_atoms": 0.5, "formation_energy_eV_per_atom": -1.619, "structure_is_from": "the Materials Project"}, {"formula": "NbI2Cl2", "space_group": "Immm", "share_of_atoms": 0.5, "formation_energy_eV_per_atom": -1.123, "structure_is_by_analogy": true}], "energy_above_that_mixture_meV_per_atom": 14}, "notes_on_the_results": {"notes": ["DFT reaches this structure both by itself and after a learned potential has taken the relaxation's first steps. No distortion of lower symmetry was looked for, except any that an order of spins or orbitals brings, so the crystal may be unstable against one.", "The crystal's relaxation began in space group C2/m with 10 atoms in the primitive cell, and ended within 0.03 Å of the higher symmetry of space group Immm.", "Through its 2 I and 4 Cl, Nb shares edges with 2 Nb.", "The strongest bonds, judged by their lengths, form chains, and the shortest contact between those is Cl–Cl at 3.48 Å.", "Another structure of this formula, one from OQMD in space group C2/m, is level with the crystal, and has nearly the same volume.", "No lower state came from starting with parallel or opposed spins.", "The band gap is indirect, from a point near k = (0, 0.67, 0) to Γ. The least direct gap lies at a point near k = (0, 0.19, 0). Here k is in the reciprocal axes of the conventional cell."]}, "run_times": {"relaxation_and_ground_state": ["The learned potential PET-MAD, first guess at the structure, which DFT may not use (10 atoms): 13 s on 4 vCPUs (AMD EPYC).", "r²SCAN+rVV10 single point, 5 runs (10 atoms): from 6 s (3×3×3 k-mesh) to 18 s (3×3×3 k-mesh, spin-polarised, light settings) on 4 vCPUs, summing to 58 s.", "r²SCAN+rVV10 relaxation, 3 runs (10 atoms): from 7 s (24 k-points, 7 steps) to 34 s (32 k-points, 13 steps) on 4 vCPUs, summing to 58 s.", "r²SCAN+rVV10 single point with band energies (10 atoms, 45 k-points, bands at 77 k-points): 18 s on 4 vCPUs (Intel Xeon 6975P-C).", "r²SCAN+rVV10 single point with band energies (10 atoms, 45 k-points, bands at 47 k-points): 15 s on 16 vCPUs (Intel Xeon).", "r²SCAN+rVV10+SOC single point with band energies (10 atoms, 3×3×3 k-mesh, bands at 13 k-points): 17 s on 4 vCPUs (Intel Xeon 6975P-C).", "Together these used 15 vCPU-minutes."]}}